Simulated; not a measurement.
{"formula": "WP3O9", "space_group": "Cc", "property": "surface energy and band edges", "of": {"face": "(2 0 -1)", "terminations": ["PO2, with O at 0.22 Å beneath it as cut", "O, with O at 0.46 Å and PO at 0.85 Å beneath it as cut"]}, "method": {"name": "r²SCAN+U (U = 3 eV on W) on a slab", "program": "dft"}, "notes": ["The cut breaks 5.8 P–O (1.49 to 1.60 Å) and 1.9 W–O (2.13 Å) bonds per nm², for the two new faces together.", "The slab's two sides differ, so its energy and stress are their means, and any pair of numbers is in the order of the terminations.", "With a U, the d or f electrons at a face may have several states, and no other was sought.", "The slab is bare and stoichiometric. A learned potential (PET-OMat) chose its cut.", "The values leave out spin–orbit coupling.", "The remaining notes are on the crystal's structure and ground state.", "The gap in r²SCAN+U may be too narrow, but a U on Mo or W can also open a gap in a crystal that is really a metal.", "The magnetic orders were compared without spin–orbit coupling, which is strong on W, and can change which is lowest.", "r²SCAN+U can choose the wrong magnetic order, or give one to a crystal that really has none."], "caution": "Some of these results are doubtful; see the notes after them.", "values": {"mean_surface_energy_J_per_m2": null, "ionisation_energy_eV": null, "electron_affinity_eV": null}, "structure": {"cell": {"a": 13.586, "b": 6.64, "c": 9.646, "beta": 127.06}, "sites": [["W", "4a", 0, 0.2383, 0], ["P", "4a", 0.1435, 0.1034, 0.8269], ["P", "4a", 0.2435, 0.4339, 0.7337], ["P", "4a", 0.3557, 0.0871, 0.6724], ["O", "4a", 0.0376, 0.1195, 0.8344], ["O", "4a", 0.1278, 0.0353, 0.1939], ["O", "4a", 0.1551, 0.4217, 0.0962], ["O", "4a", 0.1728, 0.3214, 0.795], ["O", "4a", 0.2678, 0.0561, 0.0116], ["O", "4a", 0.2663, 0.2692, 0.6355], ["O", "4a", 0.361, 0.4888, 0.3925], ["O", "4a", 0.3913, 0.0194, 0.3322], ["O", "4a", 0.457, 0.1587, 0.6669]], "relaxed_in": "r²SCAN+U (U = 3 eV on W)", "starting_structure": "a calculated one from the Alexandria database", "slab": {"atoms": 78, "thickness_A": 20.2, "surface_cell": {"a": 6.64, "b": 8.44, "gamma": 113.2}}}, "ground_state": {"method": "r²SCAN+U", "program": "dft", "energy_above_hull_meV_per_atom": 0, "magnetic_order": "ferromagnetic", "kind_of_order_is_decided_in_this_method": false}, "notes_on_the_results": {"notes": ["As cut, the slab has an electric field inside, from a polar cut or from charge that passes between its sides, and it wasn't relaxed. Another termination of this face needn't have one. Such a field tilts a slab's levels, and makes its energy depend on its thickness. So its figures are unreliable, and none is given as a value.", "The remaining notes are on the crystal's structure and ground state.", "The magnetic order is undecided, since the lowest states are too close to rank with confidence.", "The gap depends on the order: in r²SCAN+U and on the same k-points, another state, with opposed spins and no net moment, has a gap that is 0.17 eV wider."], "on_the_method": {"known_error": "None applies, since it gives no value."}}, "run_times": {"this_property": ["The learned potential PET-OMat, first guess at the structure, which DFT may not use (26 atoms): 19 s on 4 vCPUs (AMD EPYC).", "The learned potential PET-OMat, screening and relaxations of candidate slabs, 5 runs: from 1.9 min (at most 96 atoms, 1 face) to 7.7 min (at most 96 atoms, 11 faces) on 16 vCPUs, summing to 21 min.", "r²SCAN+U single point, 26 runs (spin-polarised): from 17 s (26 atoms, 42 k-points) to 35 min (130 atoms, 40 k-points, cell with vacuum) on 16 vCPUs (AMD EPYC), summing to 2.1 h.", "r²SCAN+U relaxation in a fixed cell, 7 runs (spin-polarised, cell with vacuum): from 1.8 min (78 atoms, 6 k-points, 10 steps) to 8.6 min (78 atoms, 9 k-points, 14 steps) on 16 vCPUs (AMD EPYC), summing to 32 min.", "r²SCAN+U single point with band energies, 4 runs (spin-polarised): from 13 s (26 atoms, 30 k-points, bands at 1 k-point) to 8.6 min (78 atoms, 56 k-points, bands at 20 k-points, cell with vacuum) on 16 vCPUs (AMD EPYC), summing to 21 min.", "r²SCAN+U single point with band energies (26 atoms, 18 k-points, bands at 1 k-point, spin-polarised): 29 s on 4 vCPUs (AMD EPYC).", "HSE06 single point with band energies (26 atoms, 18 k-points, bands at 3 k-points, spin-polarised): 55 s on 16 vCPUs (AMD EPYC).", "PBEsol+U single point (26 atoms, 12 k-points, spin-polarised): 16 s on 4 vCPUs (AMD EPYC).", "HSE06 single point (26 atoms, 18 k-points, spin-polarised): 2.3 min on 16 vCPUs (AMD EPYC).", "HSE06 single point, 2 runs (spin-polarised, cell with vacuum): 3.4 min (78 atoms, 4 k-points) and 4.2 min (52 atoms, 9 k-points) on 16 vCPUs (AMD EPYC).", "Together these used 56 vCPU-hours.", "These runs were for 6 cuts of its faces together."]}}